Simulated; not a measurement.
{"formula": "ScO2", "space_group": "C2/m", "property": "Bader charges", "method": {"name": "r²SCAN, with Bader's analysis of the density", "program": "our DFT code", "known_error": "In our tests on over 100 crystals, our DFT code's and VASP's mean charges of an element differed by 0.01 e in the median, and by about 0.3 e at most, in perchlorates, where our DFT code's match a calculation with all the electrons."}, "notes": ["Sites are numbered by element in the order of the structure's list, and are given only where an element's atoms differ by 0.05 e or more.", "A Bader charge is not an oxidation state: in a salt it's usually smaller, and in an alloy it also counts how the atoms share the space.", "Our own script averages the atoms' charges, and gives any maximum of the density on a bond between two like atoms of a non-metal or metalloid to those atoms.", "The remaining notes are on the crystal's structure and ground state.", "The gap in r²SCAN is typically 20 to 30% too narrow, by our tests."], "structure": {"cell": {"a": 6.569, "b": 3.368, "c": 5.746, "beta": 95.8}, "sites": [["Sc", "4i", 0.1784, 0, 0.2254], ["O", "4i", 0.1426, 0, 0.8536], ["O", "4i", 0.4012, 0, 0.5452]], "relaxed_in": "r²SCAN", "starting_structure": "a calculated one from the Open Quantum Materials Database"}, "values": {"mean_charges_e": {"Sc": 2.1, "O": -1.05}, "charges_of_unlike_sites_e": {"O1": -1.36, "O2": -0.74}, "mean_basin_volumes_Å3": {"Sc": 8.4, "O": 11.6}}, "ground_state": {"method": "r²SCAN", "program": "our DFT code", "energy_above_hull_meV_per_atom": 77, "magnetic_order": "none"}, "run_times": {"this_property": ["Our DFT code, r²SCAN single point with Bader charges (6 atoms, 588 k-points): 9 s on 4 vCPUs (AMD EPYC)."]}}